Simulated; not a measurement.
{"material": "4 layers of WS₂, stacked as AbA CaC AcA CaC", "series": ["4 layers of WS₂: the stacking changes"], "method": "Plane-wave PAW DFT in VASP, with static nuclei and a dipole correction, for a free-standing stack. It's relaxed in r²SCAN+rVV10 at 380 eV and 12×12 k-points, and again in each of rev-vdW-DF2, optB86b-vdW and LDA, on that method's own lattice. The lattice is the lone layer's. HSE06-D3(BJ) gives single points on the r²SCAN+rVV10 structures, at 350 eV and 6×6 k-points. Levels are generalised Kohn–Sham ones, on the mesh and the lines of symmetry, or for HSE06 on its mesh and at the main method's edges and valleys. Spin–orbit coupling is left out unless it's named, and starts with spin were tried in r²SCAN+rVV10. Each layer's type of structure is assumed, and it may never have been made in that form. The stacking is chosen, and keeps its threefold symmetry. It needn't be the lowest. The FFT grids are set by hand, so that compared runs share them, and VASP warns wherever one is under its accurate size.", "definitions": "A stacking's letters are its planes' sites from the bottom, with capitals for the anions and a space between layers. Two layers are parallel if the sites run the same way from the first plane of each to its second. The binding energy is against the layers alone on the same lattice, per area of one interface, and a spacing is between the facing planes of atoms. The potential's step is the electrostatic potential in the vacuum above less that below, and so is positive where the dipole points up. An electron's vacuum level is that much higher below than above. The polarisation is the dipole per area, which is ε₀ times the step. The moved electrons are those that cross the middle of a gap as the layers are put together.", "known_errors": ["Against measurements, r²SCAN+rVV10's mean absolute error, as a share of their mean, is 16% for the steps of BN's and four dichalcogenides' parallel stacks of 2 to 6 layers (chiefly Wang et al., arXiv:2108.07659, and Cao et al., arXiv:2407.20303; 14 values, mostly too low; 18% in changes between like cases, with 13 of 16 the right way; mark met); 0.3% for hexagonal layers' lattice constants, against their bulk crystals' (11 values, mostly too high; 2.2% in changes between like cases, with 53 of 53 the right way; mark met); 1.6% for the distances between layers' middles, against their bulk crystals' (13 values, mostly too high; 3.4% in changes between like cases, with 67 of 67 the right way; mark met). The marks are our own, and were set beforehand.", "r²SCAN+rVV10's steps are 10% off measured ones in bilayers and 20% in thicker stacks, for BN and dichalcogenides. It puts MoS₂'s above those of WS₂, MoSe₂ and WSe₂, where the one study of all four puts it lowest.", "The LDA has no long-range dispersion. Its binding energies in an early sample of bilayers differ from r²SCAN+rVV10's by 34% (144 cases, mostly below, and 50% at worst).", "Band edges and gaps weren't checked against measurements. These methods' gaps, HSE06's included, are usually under a free layer's quasiparticle gap."], "layers": [{"layer": "WS₂", "structure": "trigonal prismatic (H)", "r²SCAN+rVV10": {"own_lattice_constant_A": 3.173, "strain_percent": 0.0, "size_of_its_own_step_V": 0.0}}], "each_layer_against_the_one_below": ["parallel", "antiparallel", "antiparallel"], "lattice_constant_A": {"r²SCAN+rVV10": 3.173, "rev-vdW-DF2": 3.17, "optB86b-vdW": 3.168, "LDA": 3.131}, "binding_energy_meV_per_A2": {"r²SCAN+rVV10": 22.48, "LDA": 12.48}, "spacings_from_the_bottom_A": {"r²SCAN+rVV10": [3.128, 3.127, 3.135], "rev-vdW-DF2": [3.052, 3.055, 3.056], "optB86b-vdW": [3.066, 3.072, 3.074], "LDA": [2.942, 2.95, 2.946]}, "potential's_step_mV": {"r²SCAN+rVV10": 54.3, "rev-vdW-DF2": 61.1, "optB86b-vdW": 57.6, "LDA": 79.2, "HSE06-D3(BJ)": 48.7}, "methods_agree_on_its_sign": "yes", "polarisation_pC_per_m": {"r²SCAN+rVV10": 0.481, "rev-vdW-DF2": 0.541, "optB86b-vdW": 0.51, "LDA": 0.701, "HSE06-D3(BJ)": 0.431}, "rise_of_the_mean_potential_at_the_atoms_from_each_layer_to_the_next_mV": {"r²SCAN+rVV10": [60.5, -0.2, -6.9], "rev-vdW-DF2": [68.2, -0.1, -8.1], "rev-vdW-DF2 with spin–orbit coupling": [67.7, -0.2, -8.1], "optB86b-vdW": [63.9, -0.2, -7.2], "LDA": [89.6, -0.2, -11.9], "HSE06": [54.3, -0.1, -6.1]}, "electrons_moved_up_across_each_gap_1e12_per_cm2": {"r²SCAN+rVV10": [-1.7, 0.03, 0.06]}, "gap_eV": {"r²SCAN+rVV10": 1.284, "rev-vdW-DF2": 1.107, "rev-vdW-DF2 with spin–orbit coupling": 1.037, "optB86b-vdW": 1.138, "LDA": 0.986, "HSE06": 1.741}, "valence_and_conduction_edges_against_the_vacuum_above_eV": {"r²SCAN+rVV10": [-5.35, -4.066], "rev-vdW-DF2": [-5.384, -4.278], "rev-vdW-DF2 with spin–orbit coupling": [-5.378, -4.341], "optB86b-vdW": [-5.354, -4.216], "LDA": [-5.306, -4.321], "HSE06": [-5.555, -3.814]}, "their_places": {"r²SCAN+rVV10": ["Γ, with 14%, 42%, 35% and 8% on the layers from the bottom", "0.53 of the way from Γ to K, with 8%, 33%, 42% and 18% on the layers from the bottom"], "rev-vdW-DF2 with spin–orbit coupling": ["Γ, with 15%, 42%, 35% and 8% on the layers from the bottom", "0.53 of the way from Γ to K, with 15%, 47%, 21% and 17% on the layers from the bottom"], "HSE06": ["Γ, with 14%, 42%, 36% and 9% on the layers from the bottom", "0.53 of the way from Γ to K, with 8%, 33%, 41% and 18% on the layers from the bottom"]}, "r²SCAN+rVV10_structure": {"cell_A": [[2.7482, -1.5867, 0.0], [2.7482, 1.5867, 0.0], [0.0, 0.0, 37.0]], "fractional_positions": {"S": "0.0000 0.0000 0.2040; 0.0000 0.0000 0.2886; 0.6667 0.6667 0.3731; 0.6667 0.6667 0.4577; 0.0000 0.0000 0.5422; 0.0000 0.0000 0.6268; 0.6667 0.6667 0.7115; 0.6667 0.6667 0.7961", "W": "0.3333 0.3333 0.2463; 0.0000 0.0000 0.4154; 0.6667 0.6667 0.5845; 0.0000 0.0000 0.7538"}}, "run_times": ["r²SCAN+rVV10 relaxation in VASP, 3 runs (3 atoms): 62 to 145 s each on 8 vCPUs (AMD EPYC).", "r²SCAN+rVV10 relaxation in VASP (12 atoms): 779 s on 16 vCPUs (AMD EPYC).", "r²SCAN+rVV10 single point and bands in VASP (12 atoms): 315 s on 32 vCPUs (AMD EPYC).", "rev-vdW-DF2 relaxation in VASP, 3 runs (3 to 12 atoms): 58 to 200 s each on 8 vCPUs (AMD EPYC).", "rev-vdW-DF2 single point and bands in VASP (12 atoms): 162 s on 16 vCPUs (AMD EPYC).", "rev-vdW-DF2 single point and bands with spin–orbit coupling in VASP (12 atoms): 751 s on 32 vCPUs (AMD EPYC).", "optB86b-vdW relaxation in VASP, 3 runs (3 to 12 atoms): 50 to 365 s each on 8 vCPUs (AMD EPYC).", "optB86b-vdW single point and bands in VASP (12 atoms): 171 s on 16 vCPUs (AMD EPYC).", "LDA relaxation in VASP, 3 runs (3 to 12 atoms): 27 to 484 s each on 8 vCPUs (AMD EPYC).", "LDA single point and bands in VASP (12 atoms): 122 s on 16 vCPUs (Intel Xeon).", "r²SCAN+rVV10 single points with spin in VASP (12 atoms): 871 s on 16 vCPUs (AMD EPYC).", "r²SCAN+rVV10 single points of the layers, together and alone, in VASP (12 atoms): 437 s on 16 vCPUs (AMD EPYC).", "HSE06-D3(BJ) single point in VASP (12 atoms): 1,107 s on 32 vCPUs (AMD EPYC)."]}